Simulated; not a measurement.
{"formula": "Ti5AuGa2", "space_group": "I4/mcm", "property": "electric field gradients and quadrupole couplings", "method": {"name": "r²SCAN", "program": "dft", "known_error": "These runs use the DFT code's usual PAW data, as the ground state did."}, "notes": ["The gradients are for atoms at rest. Vzz is the tensor's principal value of largest size. A coupling is the size of eQVzz/h, for the isotope's tabulated quadrupole moment Q (Stone, IAEA, INDC(NDS)-0833, 2021). A site's number counts its element's sites in the structure's order.", "Spin–orbit coupling is left out, which can move the gradients at and beside Au. In our tests it moved some heavy elements' by next to nothing, and Bi's in Bi₂Se₃ by over half.", "The gradients are those of the magnetic state, whose order, uneven filling of the orbitals or slight distortion can give a site a gradient or an asymmetry that the structure's symmetry forbids. Where it makes a site's atoms differ, the largest is given. An NQR line leaves out the hyperfine field of that order, which would split it.", "The remaining notes are on the crystal's structure and ground state.", "r²SCAN can give a metal moments that are too large, or that the real one lacks, and can choose the wrong order."], "caution": "Some of these results are doubtful; see the notes after them.", "values": {"sites": {"Ti1": {"Vzz_1e21_V_per_m2": 1.99, "asymmetry": 0.23, "isotope": "49Ti", "quadrupole_coupling_size_MHz": 11.9, "highest_NQR_line_MHz": 2.53}, "Ti2": {"Vzz_1e21_V_per_m2": 0.45, "asymmetry": 0.54, "isotope": "49Ti", "quadrupole_coupling_size_MHz": 2.71, "highest_NQR_line_MHz": 0.563}, "Au": {"Vzz_1e21_V_per_m2": 6.59, "asymmetry": 0.37, "Vzz_axis": "along c (towards a neighbouring Ti)", "isotope": "197Au", "quadrupole_coupling_size_MHz": 87.1, "highest_NQR_line_MHz": 44.5}, "Ga": {"Vzz_1e21_V_per_m2": -4.88, "asymmetry": 0.24, "isotope": "69Ga", "quadrupole_coupling_size_MHz": 20.2, "highest_NQR_line_MHz": 10.2}}}, "structure": {"cell": {"a": 6.935, "c": 11.14}, "sites": [["Ti", "4c", 0, 0, 0], ["Ti", "16l", 0.1582, 0.6582, 0.1567], ["Au", "4a", 0, 0, 0.25], ["Ga", "8h", 0.362, 0.862, 0]], "relaxed_in": "r²SCAN", "starting_structure": "a calculated one from the Alexandria database"}, "ground_state": {"method": "r²SCAN", "program": "dft", "energy_above_hull_meV_per_atom": 68, "magnetic_order": "antiferromagnetic"}, "notes_on_the_results": {"notes": ["By Löwdin's projections in the DFT code, Au's d orbitals hold 9.47 electrons, and dxy + dx²−y² − (dxz + dyz)/2 − dz² is 0.00, with z along the axis of Vzz. These counts move charge from anions to cations, so they compare only between sites with like neighbours, and to about 0.03 electron. A positive imbalance makes Vzz more positive, but uneven p orbitals, which aren't counted, often outweigh it.", "The gradient at Au is less sure than the known error says. Those of linear gold(I) were 11 to 38% too small, and those of square-planar gold(III) up to 1.9 mm/s off, most of all where the measured one is near zero.", "At Ti1, Ti2 and Ga, a coarser mesh of k-points may change the gradient by up to a quarter, or by 0.04 × 10²¹ V/m² where it is small.", "The remaining notes are on the crystal's structure and ground state.", "In its magnetic order, a distortion strains the crystal by up to 0.2%, which is averaged out in the structure that is given."]}, "run_times": {"this_property": ["r²SCAN single point with electric field gradients (16 atoms, 9×9×9 k-mesh, spin-polarised): 3.8 min on 16 vCPUs (Intel Xeon).", "r²SCAN single point with electric field gradients on a coarser k-mesh as a check (16 atoms, 300 k-points, spin-polarised): 3.2 min on 4 vCPUs (Intel Xeon).", "r²SCAN single point (16 atoms, 300 k-points, spin-polarised): 87 s on 16 vCPUs (Intel Xeon).", "Together these used 96 vCPU-minutes."]}}